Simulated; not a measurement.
{"formula": "MgRu4Sn3", "space_group": "I4/mmm", "property": "plasma frequency and Fermi velocity", "method": {"name": "r²SCAN", "program": "The DFT code and BoltzTraP2 26.3.1", "known_error": "In our tests on 28 metals, its plasma frequencies missed the measured ones by 13% in the median and were mostly too high, most of all in the magnets Fe and FeSn, at 1.7 and 2.6 times the measured."}, "notes": ["BoltzTraP2 interpolated the bands from 387 irreducible k-points. The sums over the Fermi surface are at 300 K, without spin–orbit coupling. The plasma frequency is Drude's, unscreened. All electrons are taken to have one mean free path λ, which isn't calculated. Correlations that make electrons heavier are left out."], "caution": "The crystal's structure or ground state is in some doubt; see the notes after the results.", "structure": {"cell": {"a": 4.487, "c": 12.659}, "sites": [["Mg", "2a", 0, 0, 0], ["Ru", "8g", 0, 0.5, 0.1274], ["Sn", "2b", 0, 0, 0.5], ["Sn", "4e", 0, 0, 0.2451]], "relaxed_in": "r²SCAN", "starting_structure": "a calculated one from the Alexandria database"}, "values": {"plasma_frequency_eV": 5.56, "rms_fermi_velocity_1e5_m_per_s": 8.18, "resistivity_times_mean_free_path_1e-16_ohm_m2": 13.2, "lowest_plasma_frequency_eV": 5.26, "highest_plasma_frequency_eV": 5.7, "resistivity_times_mean_free_path_along_best_axis_1e-16_ohm_m2": 12.5, "resistivity_times_mean_free_path_along_worst_axis_1e-16_ohm_m2": 14.9}, "ground_state": {"method": "r²SCAN", "program": "dft", "energy_above_hull_meV_per_atom": 10, "magnetic_order": "none"}, "notes_on_the_results": {"notes": ["The plasma frequency is 5.70 eV in the ab plane and 5.26 along c, with a root mean square of 5.56. On their own k-mesh, these sums have 0.28 states per eV and atom at the Fermi level.", "The resistivity times λ is 12.5 × 10⁻¹⁶ Ω m² in the ab plane and 14.9 along c, with a harmonic mean of 13.2.", "The remaining notes are on the crystal's structure and ground state.", "The crystal lies 10 meV per atom above another structure of this formula, one from our own calculations in space group R-3m."]}, "run_times": {"this_property": ["r²SCAN single point with band energies, 2 runs (8 atoms, 400 k-points): 13 s (bands at 65 k-points) and 19 s (bands at 161 k-points) on 4 vCPUs (AMD EPYC).", "r²SCAN single point with band energies, 3 runs (8 atoms, 400 k-points): from 8 s (bands at 387 k-points) to 14 s (bands at 320 k-points) on 16 vCPUs (AMD EPYC), summing to 33 s.", "BoltzTraP2, band interpolation and Boltzmann transport, 3 runs (8 atoms): from 13 s (8 bands, 65 irreducible k-points) to 19 s (9 bands, 161 irreducible k-points) on 4 vCPUs (Intel Xeon), summing to 47 s.", "Together these used 14 vCPU-minutes."]}}